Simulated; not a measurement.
{"formula": "Na3Mg2UTe6", "space_group": "C2/m", "property": "lattice thermal conductivity", "of": {"temperature_K": 600}, "method": {"name": "the phonons' Boltzmann equation with three-phonon, four-phonon and isotope scattering but none by spins, and wave-like tunnelling between branches, on forces from r²SCAN+rVV10", "program": "The DFT code, phono3py 4.13 and FourPhonon 1.3, with our own scripts for the force constants", "known_error": "In our tests near 300 K, some in PBEsol, crystals that were too anharmonic for this method or had imaginary modes came out at 0.3 to 4 times the measured value."}, "notes": ["The crystal is taken as perfectly ordered, and any mixing of its elements on one kind of site, as in a solid solution, would usually lower the conductivity, and greatly if their masses differ widely.", "An element's sites are numbered in the order in which the structure lists them.", "Wavevectors q are in the reciprocal axes of the conventional cell.", "The vibrations are calculated without spin–orbit coupling, which can shift them with such heavy atoms.", "The remaining notes are on the crystal's structure and ground state.", "A partly filled 5f shell has several states in r²SCAN, and a calculation can end in one that is up to 0.1 eV per atom above the lowest, with another gap and another ranking of the magnetic orders.", "The ground state's moments on uranium are the spins alone, without the orbital moments that spin–orbit coupling brings. The real moments on uranium, and their order, may be quite different, or they may vanish.", "With moments on an open 5f shell, the gap in r²SCAN+rVV10 was typically one to two thirds of HSE06's in our tests, both without spin–orbit coupling, which may narrow them.", "r²SCAN+rVV10 can choose the wrong magnetic order, or give one to a crystal that really has none."], "caution": "Some of these results are doubtful; see the notes after them.", "values": {"conductivity_W_per_m_K": null}, "structure": {"cell": {"a": 7.417, "b": 12.836, "c": 7.817, "beta": 108.43}, "sites": [["Na", "2a", 0, 0, 0], ["Na", "4g", 0, 0.3355, 0], ["Mg", "4h", 0, 0.1671, 0.5], ["U", "2d", 0, 0.5, 0.5], ["Te", "4i", 0.2402, 0, 0.7257], ["Te", "8j", 0.243, 0.3326, 0.7277]], "relaxed_in": "r²SCAN+rVV10", "starting_structure": "a calculated one from the Alexandria database"}, "ground_state": {"method": "r²SCAN+rVV10", "program": "dft", "energy_above_hull_meV_per_atom": 11, "magnetic_order": "antiferromagnetic"}, "notes_on_the_results": {"notes": ["The conductivity isn't settled, since in displacements as large as thermal motion's at 600 K the cubic forces are 32.5% of the harmonic ones, and we trust force constants of the lattice at rest only up to 30%. The fitted force constants give no imaginary phonon.", "Its phonons' widths are on average 12.0% of their frequencies, where we trust this perturbation theory only up to 8%. Without four-phonon scattering, whose calculated rates are unsure once they are so high, the mean width would be 6.6%. The solution itself came to 0.56 W/(m K), as a mean over directions. That and the figures below may be far off, and count as no values. In our tests, crystals that were too anharmonic mostly came out at 0.4 to 0.9 times their measured conductivities, but CuI at 4 times. The force constants were fitted to the forces in 58 randomly displaced supercells, without the long-range forces of Born charges, which couldn't be calculated.", "By direction, the solution came to 0.62 W/(m K) along a, 0.61 along b and 0.49 along c, and its principal values are 0.46, 0.61 and 0.63. The lowest lies 8° from the normal to a and b.", "The forces are those of the antiferromagnetic state that was calculated, at 0 K. Its spins then have less symmetry than the crystal, so the fit averages the force constants over their domains, and misses the harmonic forces by 1.2%. Heat that the spins carry is left out, and so is their scattering of phonons. That scattering would lower the lattice's part, above all where the spins are disordered. In our test at 300 K, MnF₂, MnO and MnTe, and NiO and Fe₂O₃ with a U, came out at 0.7 to 1.4 times their measured conductivities, but Cr₂O₃ at 3.4 times.", "The heat capacity is 1.40 MJ/(m³ K). In displacements as large as classical thermal motion's, the cubic forces are 33% of the harmonic ones. The strongest bonds set that figure, which says little of a loosely held atom. Over all the modes, most of which carry little heat, the phonons' widths are on average 12.0% of their frequencies, and would be 6.6% without four-phonon scattering. Four-phonon collisions make 17% of the scattering of those that carry the heat.", "Half of the heat is carried by phonons below 34 cm⁻¹, and nine tenths below 71, in a spectrum that reaches 220. Half is carried by free paths of over 6.4 nm, in modes that hold 1.4% of the heat capacity. Half is carried by phonons that are faster than 1.5 km/s, and half by those that live longer than 4.2 ps. These medians follow whichever modes still carry the heat, so more scattering can raise them.", "By frequency, in steps of 10 cm⁻¹ from zero, the shares of the heat are 5, 21, 16, 21, 13, 9, 6, 4, 1 and 1%, with 4% above 100. By branch, counted from the lowest at each wavevector, the first 6 carry 31, 18, 26, 4, 3 and 3%, and the other 30 together 15%.", "These are the 8 modes with the largest shares of the heat on this mesh of 810 wavevectors, each with its number of equivalent wavevectors, its frequency, speed and lifetime, and their joint share: branch 3 at q = (0, 0, 1/9), ×2, 15 cm⁻¹, 2.9 km/s, 28 ps, 2.9%; branch 3 at q = (1/9, 0, 0), ×2, 17 cm⁻¹, 3.2 km/s, 21 ps, 2.7%; branch 1 at q = (0, 1/5, 1/9), ×4, 12 cm⁻¹, 1.7 km/s, 31 ps, 1.9%; branch 2 at q = (1/9, 0, −1/9), ×2, 10 cm⁻¹, 1.6 km/s, 51 ps, 1.7%; branch 3 at q = (0, 1/5, 0), ×2, 18 cm⁻¹, 3.3 km/s, 11 ps, 1.6%; branch 1 at q = (0, 1/5, 0), ×2, 8 cm⁻¹, 1.6 km/s, 43 ps, 1.5%; branch 1 at q = (1/9, 1/5, 0), ×4, 12 cm⁻¹, 1.6 km/s, 25 ps, 1.5%; branch 1 at q = (1/9, 0, −1/9), ×2, 9 cm⁻¹, 1.5 km/s, 47 ps, 1.4%. The modes nearest Γ also stand for the longer waves that the mesh misses, so their shares, and those of the lowest frequencies, depend on the mesh. The four-phonon rates are sampled at random, so the lifetime and share of a mode that is scattered mostly that way can be far off.", "It would be 17% higher without four-phonon scattering, the same with one isotope of each element, and the same by relaxation times. Tunnelling between modes gives 28% of it, or 0.16 W/(m K), which is left out of the shares of the heat above. Our own correction for the longest sound waves, which phono3py's mesh samples poorly, gives 7% of the conductivity. In grains of 100 nm, whose walls scatter every phonon, it is 0.51 W/(m K), or 91% as much. That includes 0.16 W/(m K) of tunnelling, which was calculated again with the walls' scattering added to the modes' widths. Of the heat in those grains, tunnelling aside, half is carried below 37 cm⁻¹ and nine tenths below 73, and the lowest three branches carry 72%. With tunnelling, the conductivity within such a grain is 0.57 W/(m K) along a, 0.56 along b and 0.44 along c. Tunnelling isn't calculated again for the mean values without four-phonon scattering and with one isotope of each element, but is held at 0.16 W/(m K).", "By the fitted force constants, the lowest optical mode at Γ is 62 cm⁻¹, with 86% of its kinetic energy on Te (43% on Te2 and 42% on Te1); and the lowest mode of the waves that double the cell, at q = (0, 0, 1/2), is 32 cm⁻¹, moving the atoms mostly along a, with 66% of its kinetic energy on Te (44% on Te2 and 22% on Te1) and 30% on U. Under 40 cm⁻¹ the fit can be off by tens of cm⁻¹, and can hide a weak instability. A mode can be low because its atoms are heavy, so these shares needn't show which atom is held most loosely.", "At 600 K its phonons are strongly damped. Heat then also shifts their frequencies, which is left out, and can change the value by a third or more.", "A separate calculation of its harmonic spectrum, by frozen waves, found no imaginary mode at its own wavevectors."]}, "run_times": {"this_property": ["Drawing of randomly displaced supercells: 2 s on 4 vCPUs (AMD EPYC).", "r²SCAN+rVV10 single point, 62 runs (spin-polarised): from 44 s (120 atoms, 2 k-points) to 9.9 min (120 atoms, 2×2×2 k-mesh) on 16 vCPUs, summing to 2.8 h.", "PBEsol+U single point, 3 runs (24 atoms, spin-polarised): from 35 s (18 k-points) to 12 min (160 k-points) on 16 vCPUs (Intel Xeon), summing to 14 min.", "PBEsol+U single point, 2 runs (24 atoms, 12 k-points, spin-polarised, light settings): 73 s to 6.5 min each on 4 vCPUs (Intel Xeon).", "PBEsol+U search for the lowest filling of the orbitals, 2 runs (24 atoms, 4 k-points, spin-polarised, light settings): 4.3 to 5.6 min each on 4 vCPUs (Intel Xeon).", "PBEsol+U relaxation, with its SCF unconverged (24 atoms, 75 k-points, spin-polarised): 9.0 min on 16 vCPUs (Intel Xeon).", "PBEsol+U relaxation (24 atoms, 75 k-points, spin-polarised, 7 steps): 37 min on 32 vCPUs (Intel Xeon).", "PBEsol+U single point with band energies, 2 runs (24 atoms, 160 k-points, spin-polarised): 3.5 min (bands at 29 k-points) and 3.7 min (bands at 200 k-points) on 16 vCPUs.", "phono3py and FourPhonon, phonon Boltzmann transport with three-phonon scattering and randomly sampled four-phonon processes, after a fit of force constants to given forces (12 atoms, 810 three-phonon q-points): 6.1 min on 16 vCPUs (AMD EPYC).", "Together these used 75 vCPU-hours."]}}